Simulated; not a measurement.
{"formula": "Dy2O2Te", "space_group": "I4/mmm", "property": "band gap under pressure", "method": {"name": "r²SCAN, from cells of slightly less and more volume with the shape and atoms relaxed, at 0 K", "program": "our DFT code", "known_error": "In our tests of r²SCAN on nine mostly stiff crystals without moments, the gap's dE/d ln V was on average 1.0 eV from the measured one and its dE/dP 7 meV per GPa, though a soft crystal's error per GPa can be many times that; none of those tests used our PAW files with 4f in the core."}, "notes": ["With 4f held in the core, the band edges are those of the other electrons, and the real crystal may have a 4f level between them.", "The slopes leave out spin–orbit coupling, which can change them.", "The remaining notes are on the crystal's structure and ground state.", "A real form can lie above another if it is made at high pressure or temperature. DFT can also misrank two forms, as r²SCAN puts rutile above anatase, and hcp Co above bcc.", "Dy is calculated as trivalent, with its 4f electrons held in the core, so their moment and levels are left out. Its PAW file is pslibrary's, regenerated with an added f projector that was set by agreement with VASP.", "The gap in r²SCAN is typically 20 to 30% too narrow, by our tests.", "The ground state's values with spin–orbit coupling are our DFT code's without it, plus the changes that VASP finds in r²SCAN, since our DFT code can't add it with our PAW files that hold 4f electrons in the core."], "caution": "The crystal's structure or ground state is in some doubt; see the notes after the results.", "structure": {"cell": {"a": 3.911, "c": 12.439}, "sites": [["Dy", "4e", 0, 0, 0.3372], ["O", "4d", 0, 0.5, 0.25], ["Te", "2a", 0, 0, 0]], "relaxed_in": "r²SCAN", "starting_structure": "a measured one from the Crystallography Open Database"}, "values": {"gap_slope_with_pressure_meV_per_GPa": 12.8, "gap_slope_with_log_volume_eV": -1.12, "least_direct_gap_slope_with_log_volume_eV": -1.81, "hydrostatic_bulk_modulus_GPa": 87.3}, "ground_state": {"method": "r²SCAN", "program": "our DFT code", "energy_above_hull_meV_per_atom": 8, "band_gap_eV": 1.46, "band_gap_with_spin_orbit_eV": 1.43, "magnetic_order_without_4f_moments": "none"}, "notes_on_the_results": {"notes": ["With 2% less and more volume (steps of 0.02 in ln V), and the shape and atoms relaxed, the pressure changes by +1.82 and −1.67 GPa, which is a bulk modulus of 87.3 GPa. Each 1% of volume changes a by 0.27% and c by 0.46%.", "The r²SCAN gap changes by +24 meV when squeezed and by −21 meV when stretched, so dE/d ln V is −1.12 eV and dE/dP is 12.8 meV per GPa.", "The least direct gap changes by +35 meV when squeezed and by −37 meV when stretched, so its dE/d ln V is −1.81 eV and its dE/dP is 20.7 meV per GPa.", "The remaining notes are on the crystal's structure and ground state.", "The crystal lies 8 meV per atom above another structure of this formula, one from our own calculations in space group Pnma."]}, "run_times": {"this_property": ["Our DFT code, r²SCAN relaxation in a fixed cell, 5 runs (5 atoms, 400 k-points): from 11 s (2 steps) to 13 s (3 steps) on 4 vCPUs (AMD EPYC), summing to 58 s.", "Our DFT code, r²SCAN single point with band energies, 3 runs (5 atoms, 100 k-points, bands at 51 k-points): 8 s each on 4 vCPUs (AMD EPYC), summing to 24 s.", "Together these used 5.5 vCPU-minutes."]}}